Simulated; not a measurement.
{"formula": "Mg14FeVO16", "space_group": "P4/mmm", "property": "band gap", "method": {"name": "HSE06, without phonons or spin–orbit coupling", "program": "dft", "known_error": "In our tests on 44 magnetic insulators of 3d metals, HSE06 missed the measured gap, mostly an edge of absorption, by 0.7 eV on average, and was usually too wide."}, "notes": ["Excitations within a partly filled d shell can absorb light far below this gap.", "The remaining notes are on the crystal's structure and ground state.", "r²SCAN+U can choose the wrong magnetic order, or give one to a crystal that really has none."], "caution": "The crystal's structure or ground state is in some doubt; see the notes after the results.", "structure": {"cell": {"a": 8.462, "c": 4.21}, "sites": [["Mg", "2e", 0, 0.5, 0.5], ["Mg", "4k", 0.2494, 0.2494, 0.5], ["Mg", "4l", 0.2526, 0, 0], ["Mg", "4n", 0.2494, 0.5, 0], ["Fe", "1b", 0, 0, 0.5], ["V", "1d", 0.5, 0.5, 0.5], ["O", "1a", 0, 0, 0], ["O", "1c", 0.5, 0.5, 0], ["O", "2f", 0, 0.5, 0], ["O", "4j", 0.2497, 0.2497, 0], ["O", "4m", 0.2556, 0, 0.5], ["O", "4o", 0.2459, 0.5, 0.5]], "relaxed_in": "r²SCAN+U (U = 2.5 eV on Fe and 1 eV on V)", "starting_structure": "a calculated one from the Materials Project"}, "values": {"band_gap_eV": 3.06, "gap_type": null, "least_direct_gap_eV": null, "sizes_of_the_largest_moments_within_atomic_spheres_μB": {"Fe": 3.44, "V": 2.19}}, "ground_state": {"method": "r²SCAN+U", "program": "dft", "energy_above_hull_meV_per_atom": 30, "band_gap_eV": 2.24, "magnetic_order": "antiferromagnetic"}, "notes_on_the_results": {"notes": ["Whether the gap is direct is left open, since the calculated cell, of 64 atoms, is nearly 32 copies of a smaller one, whose bands it folds together.", "The remaining notes are on the crystal's structure and ground state.", "The lowest calculated mixture of competing phases rests on the fitted energy of Fe, with which that metal's compounds are usually off by 0.1 eV for each of its atoms, and seldom by over 0.3. Alloys and other metal-rich compounds of Fe are left out in r²SCAN+U, and one of them might lower the mixture."]}, "run_times": {"this_property": ["HSE06 single point with band energies (64 atoms, 8 k-points, bands at 2 k-points, spin-polarised): 64 s on 32 vCPUs (Intel Xeon)."]}}